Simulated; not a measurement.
{"formula": "NaTl2CrBr6", "space_group": "P2_1/c", "property": "relaxed structure and formation energy", "method": {"name": "r²SCAN+U+rVV10 (U = 1 eV on Cr)", "program": "our DFT code", "known_error": "On oxides and halides with a U in our tests, it missed measured formation enthalpies by 0.03 eV per atom and volumes by 2% on average. Its competing phases and elements may have used any of our builds. Put on one zero, their energies agreed within 0.13 meV per atom in nine of ten, but about one magnetic run in fifty ended in another state."}, "notes": ["A learned potential took the relaxation's first steps, and DFT finished it. No distortion of lower symmetry was looked for, except any that an order of spins or orbitals brings, so the crystal may be unstable against one.", "The values with spin–orbit coupling rest on a further run, with no atom moved and the spins started along c. All the others leave it out. In our tests on six compounds, our DFT code and VASP differed by 0.01 eV per atom on average in the coupling's effect on the formation energy.", "The hull is built from a list of measured and predicted phases of these elements, in the same method. Most of those were relaxed by a learned potential and then loosely by DFT, which in a few left the potential's cell as it was.", "The energies of the metals with a U, and of O₂, F₂ and Cl₂, each have a shift that is fitted to measured formation enthalpies.", "A label such as Br1 counts that element's sites, in the structure's order.", "The formation energy is relative to bcc Na, hcp Tl, Cr's fitted energy and solid Br₂.", "Our list of phases has no other structure of this formula, so none was compared.", "In our tests on five chlorides and bromides, the gap in r²SCAN with a U was up to 1.5 eV too narrow.", "r²SCAN+U+rVV10 can choose the wrong magnetic order, or give one to a crystal that really has none."], "caution": "Some of these results are doubtful; see the notes after them.", "values": {"formation_energy_eV_per_atom": -1.128, "energy_above_hull_meV_per_atom": 20, "band_gap_eV": 1.51, "gap_is_direct": false, "least_direct_gap_eV": 1.67, "density_g_per_cm3": 5.5, "volume_Å3_per_atom": 29.09, "magnetic_order": "ferromagnetic", "kind_of_order_is_decided_in_this_method": false, "net_moment_μB_per_formula_unit": 3.0, "formation_energy_with_spin_orbit_eV_per_atom": -1.09, "band_gap_with_spin_orbit_eV": 1.48, "dimensions_of_bonding": 3, "is_polar": false, "nearest_neighbours_Å": {"Cr–Br": 2.52, "Na–Br": 2.87, "Tl–Br": 3.29}, "neighbours": {"Na": "6 Br (2 at 2.87, 2 at 2.88 and 2 at 2.89 Å) [NaBr₆ octahedron]", "Tl": "8 Br at 3.29 to 3.58 Å [1 more Br at 4.05 Å]", "Cr": "6 Br at 2.52 Å [CrBr₆ octahedron]", "Br1": "1 Cr at 2.52 Å, 1 Na at 2.89 Å and 3 Tl (1 at 3.29, 1 at 3.50 and 1 at 3.57 Å)", "Br2": "1 Cr at 2.52 Å, 1 Na at 2.87 Å and 3 Tl (1 at 3.36, 1 at 3.51 and 1 at 3.58 Å)", "Br3": "1 Cr at 2.52 Å, 1 Na at 2.88 Å and 2 Tl at 3.31 and 3.32 Å"}, "lowest_mixture_of_other_formulas": [{"formula": "Tl3Cr2Br9", "space_group": "P6_3/m", "share_of_atoms": 0.7, "formation_energy_eV_per_atom": -0.99, "structure_is_by_analogy": true}, {"formula": "NaBr", "space_group": "Fm-3m", "share_of_atoms": 0.2, "formation_energy_eV_per_atom": -1.8, "structure_is_from": "the Materials Project"}, {"formula": "TlBr", "space_group": "Pm-3m", "share_of_atoms": 0.1, "formation_energy_eV_per_atom": -0.954, "structure_is_from": "the Materials Project"}], "energy_above_that_mixture_meV_per_atom": 20}, "structure": {"cell": {"a": 7.275, "b": 7.553, "c": 12.777, "beta": 124.03}, "sites": [["Na", "2a", 0, 0, 0], ["Tl", "4e", 0.2296, 0.0683, 0.7509], ["Cr", "2d", 0.5, 0, 0.5], ["Br", "4e", 0.1792, 0.1822, 0.4645], ["Br", "4e", 0.2884, 0.7187, 0.4691], ["Br", "4e", 0.3394, 0.0022, 0.2667]], "relaxed_in": "r²SCAN+U+rVV10 (U = 1 eV on Cr)", "before_relaxation": {"source": "a calculated one from the Alexandria database", "space_group": "P2_1/c", "cell": {"a": 7.461, "b": 7.773, "c": 13.036, "beta": 124.54}, "sites": [["Na", "2a", 0, 0, 0], ["Tl", "4e", 0.2318, 0.0709, 0.7515], ["Cr", "2d", 0.5, 0, 0.5], ["Br", "4e", 0.1831, 0.18, 0.461], ["Br", "4e", 0.2842, 0.7261, 0.462], ["Br", "4e", 0.3506, 0.0113, 0.2704]]}}, "notes_on_the_results": {"notes": ["Through its 6 Br, Na shares faces with 2 Tl, edges with 4 Tl, and corners with 2 Tl and 6 Cr. Through its 8 Br, Tl shares faces with 1 Na and 1 Cr, edges with 2 Na, 4 Tl and 2 Cr, and corners with 1 Na, 6 Tl and 1 Cr. Through its 6 Br, Cr shares faces with 2 Tl, edges with 4 Tl, and corners with 6 Na and 2 Tl.", "The magnetic order is undecided, since the lowest states are too close to rank with confidence. The spins lie 7.3 Å or more apart and hardly couple, so they would be paramagnetic at all but the lowest temperatures.", "The gap depends on the order: in r²SCAN+U+rVV10 and on the same k-points, another state, with opposed spins and no net moment, has a gap that is 0.18 eV wider.", "Occupations of the d shells' natural orbitals, out of 1 for each spin, with U = 1 eV on Cr: Cr, majority 0.99 × 3, 0.42, 0.41 and minority 0.25 × 2, 0.08, 0.07 × 2.", "The band gap is indirect, from a point near k = (0, 0.41, 0) to Γ. Both edges of the gap belong to the majority spin. The least direct gap within one spin lies at a point near k = (0, 0.24, 0). Here k is in the reciprocal axes of the conventional cell."]}, "run_times": {"relaxation_and_ground_state": ["The learned potential PET-OMat, first guess at the structure, which DFT may not use (20 atoms): 7 s on 4 vCPUs (AMD EPYC).", "Our DFT code, r²SCAN+U+rVV10 single point, 8 runs (spin-polarised): from 5 s (20 atoms, 18 k-points) to 26 s (40 atoms, 8 k-points, light settings) on 16 vCPUs, summing to 2.1 min.", "Our DFT code, r²SCAN+U+rVV10 single point, 2 runs (20 atoms, 12 k-points, light settings): 26 s (spin-polarised) and 27 s on 4 vCPUs (Intel Xeon).", "Our DFT code, r²SCAN+U+rVV10 relaxation, 4 runs (spin-polarised): from 29 s (20 atoms, 18 k-points, 6 steps) to 2.3 min (40 atoms, 36 k-points, 2 steps) on 16 vCPUs (Intel Xeon), summing to 4.3 min.", "Our DFT code, r²SCAN+U+rVV10 single point with band energies, 4 runs (20 atoms, spin-polarised): from 11 s (72 k-points, bands at 9 k-points) to 1.8 min (72 k-points, bands at 53 k-points) on 16 vCPUs, summing to 3.4 min.", "Our DFT code, r²SCAN+U+rVV10+SOC single point with band energies (20 atoms, 12 k-points, bands at 17 k-points): 47 s on 16 vCPUs (AMD EPYC).", "Together these used 2.9 vCPU-hours."]}}